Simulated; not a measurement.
{"formula": "Sc4Bi2O", "space_group": "I4/mmm", "property": "plasma frequency and Fermi velocity", "method": {"name": "r²SCAN", "program": "The DFT code and BoltzTraP2 26.3.1", "known_error": "In our tests on 28 metals, its plasma frequencies missed the measured ones by 13% in the median and were mostly too high, most of all in the magnets Fe and FeSn, at 1.7 and 2.6 times the measured."}, "notes": ["BoltzTraP2 interpolated the bands from 335 irreducible k-points. The sums over the Fermi surface are at 300 K, without spin–orbit coupling. The plasma frequency is Drude's, unscreened. All electrons are taken to have one mean free path λ, which isn't calculated. Correlations that make electrons heavier are left out."], "values": {"plasma_frequency_eV": 2.39, "rms_fermi_velocity_1e5_m_per_s": 2.91, "resistivity_times_mean_free_path_1e-16_ohm_m2": 26.7, "lowest_plasma_frequency_eV": 1.66, "highest_plasma_frequency_eV": 2.68, "resistivity_times_mean_free_path_along_best_axis_1e-16_ohm_m2": 21.7, "resistivity_times_mean_free_path_along_worst_axis_1e-16_ohm_m2": 49.0}, "structure": {"cell": {"a": 4.22, "c": 16.584}, "sites": [["Sc", "4c", 0, 0.5, 0], ["Sc", "4e", 0, 0, 0.1813], ["Bi", "4e", 0, 0, 0.3619], ["O", "2a", 0, 0, 0]], "relaxed_in": "r²SCAN", "starting_structure": "a calculated one from the Alexandria database"}, "ground_state": {"method": "r²SCAN", "program": "dft", "energy_above_hull_meV_per_atom": 104, "magnetic_order": "none"}, "notes_on_the_results": {"notes": ["The plasma frequency is 2.68 eV in the ab plane and 1.66 along c, with a root mean square of 2.39. On their own k-mesh, these sums have 0.54 states per eV and atom at the Fermi level.", "The resistivity times λ is 21.7 × 10⁻¹⁶ Ω m² in the ab plane and 49.0 along c, with a harmonic mean of 26.7."]}, "run_times": {"this_property": ["r²SCAN single point with band energies, 2 runs (7 atoms, 400 k-points): 12 s (bands at 60 k-points) and 18 s (bands at 157 k-points) on 4 vCPUs (AMD EPYC).", "r²SCAN single point with band energies, 3 runs (7 atoms, 400 k-points): from 11 s (bands at 335 k-points) to 19 s (bands at 320 k-points) on 16 vCPUs (AMD EPYC), summing to 44 s.", "BoltzTraP2, band interpolation and Boltzmann transport, 3 runs (7 atoms, 6 bands): from 4 s (60 irreducible k-points) to 5 s (335 irreducible k-points) on 4 vCPUs (AMD EPYC), summing to 14 s.", "Together these used 15 vCPU-minutes."]}}